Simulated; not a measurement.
{"formula": "BaCr2P2", "space_group": "I4/mmm", "property": "orbital make-up of the electronic states", "method": {"name": "r²SCAN, with Löwdin's projections of the states", "program": "our DFT code", "known_error": "In our tests on 61 crystals, our DFT code and VASP agreed within 0.05 eV on a centre and 1 point on a share nine times in ten, but another choice of orbitals often changes a share by 10 to 60% of itself, and typically moves a centre by 0.1 eV, or by 0.3 for an early metal's d and 0.7 for a metal's p."}, "notes": ["Our DFT code projects the states on free atoms' orbitals, made orthogonal by Löwdin's method, and our own script averages over energy, so counts and shares are approximate.", "A shell's centre is the mean energy of the middle 80% of its filled states, over all its element's atoms, and its marks are the means around their 10% and 90% points. Its count includes its share of the bonds, so a formally empty shell has one too.", "Energies are from the Fermi level, and states are counted down to −17 eV. A shell may have gaps between its marks, so its centre is a mean and needn't be a level. Weight in a distant band can pull a mark far out, and the centre too.", "Densities of states are of both spins, and are converged to about 5%, except beside narrow peaks and in dips. Those at the Fermi level are averaged over about 0.1 eV, so beside a steep edge they take in its tail.", "The rest of the states lies in shells that aren't named, such as most elements' outer s, or in no orbital, as between the atoms. Most metals' empty p shells aren't projected on, so their neighbours' counts and shares take in part of that weight.", "The empty d shell of Ba is projected on for the shares, and not for the counts.", "The d shell of Ba is wide enough to take in part of the neighbours' states, so its weight at the Fermi level can be too high.", "These states are calculated without spin–orbit coupling, which would split Ba 5p.", "The remaining notes are on the crystal's structure and ground state.", "r²SCAN can give a metal moments that are too large, or that the real one lacks, and can choose the wrong order.", "r²SCAN's large moments on Cr made several metals' volumes over 5% too large in our tests."], "values": {"filled_shells": {"Ba 5p": {"electrons_per_atom": 6.0, "centre_eV": -13.73, "lower_mark_eV": -14.1, "upper_mark_eV": -12.8}, "Cr 3d": {"electrons_per_atom": 5.1, "centre_eV": -2.07, "lower_mark_eV": -4.6, "upper_mark_eV": -0.5}, "P 3p": {"electrons_per_atom": 4.2, "centre_eV": -3.31, "lower_mark_eV": -4.7, "upper_mark_eV": -1.2}}, "states_at_the_fermi_level_per_eV_per_atom": 0.52, "mean_states_per_eV_per_atom_in_ranges_from_the_fermi_level": {"−1.5 to 0 eV": 0.76, "−0.3 to 0 eV": 0.62, "0 to 0.3 eV": 0.47, "0 to 1.5 eV": 0.48}, "shares_at_the_fermi_level_percent": {"Cr 3d": 66, "P 3p": 22, "Ba 5d": 6, "the rest": 6}, "states_at_the_fermi_level_per_eV_per_atom_of_its_element": {"Ba 5d": 0.16, "Cr 3d": 0.85, "P 3p": 0.29}}, "structure": {"cell": {"a": 4.024, "c": 12.7}, "sites": [["Ba", "2a", 0, 0, 0], ["Cr", "4d", 0, 0.5, 0.25], ["P", "4e", 0, 0, 0.3529]], "relaxed_in": "r²SCAN", "starting_structure": "a calculated one, made by putting other elements into a structure from the Materials Project or the Crystallography Open Database and relaxing it with the learned potential PET-OMat"}, "ground_state": {"method": "r²SCAN", "program": "our DFT code", "energy_above_hull_meV_per_atom": 0, "magnetic_order": "antiferromagnetic"}, "notes_on_the_results": {"notes": ["Within 1.5 eV of the Fermi level the density of states, per eV and atom and averaged over about 0.1 eV, is highest (1.38) at the lower end of that range. Within 1.5 eV of the Fermi level it is lowest (0.099) at +0.95 eV."]}, "run_times": {"this_property": ["Our DFT code, r²SCAN single point with density of states, 2 runs (10 atoms, 243 k-points, 1,536-point k-mesh for the density of states, spin-polarised): 18 to 28 s each on 16 vCPUs (AMD EPYC).", "Of these, the runs added for the analysis of the shells (methods run: r²SCAN) used 4.8 vCPU-minutes.", "Of these, the runs added for the analysis of the Fermi level (methods run: r²SCAN) used 7.5 vCPU-minutes.", "A calculation may also rest on runs that weren't added for it."]}}